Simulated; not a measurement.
{"formula": "Li2W2O7", "space_group": "P-1", "property": "doping limits", "method": {"name": "r²SCAN supercells of the charged native defects, at one k-point, corrected for their size, and set against HSE06's band edges", "program": "VASP 6.6.1, with our DFT code for the band edges and the permittivity, and pydefect 0.10.1 for the correction", "known_error": "Where two crystals' limits differed by 0.75 eV or more, the one with the lower value had reached the higher measured carrier density in 26 of 26 p-type pairs, mostly against three oxides, and 36 of 47 n-type ones, and in wide gaps the limits can be too hopeful by 0.7 eV or more."}, "notes": ["The limits are from vacancies of Li, W and O; interstitial Li, W and O; the antisites O on Li, O on W, Li on O, W on O, W on Li and Li on W. Of the sites of O, only three were calculated. Net charges are in brackets, with any spin. With its electrons paired, each is taken at its usual charges, or, if it has none, at growing charges of both signs, up to one that is too great for it, and beyond 4 only as far as its ions' full charges lead. Unpaired electrons are tried where one of those states has a level for them. A listed state needn't be the defect's stable one anywhere in the gap, and at a high charge may include carriers that the host traps beside it. The supercell has 88 atoms, and its images lie 9.6 Å apart. There, at one mean-value k-point, away from Γ, VASP relaxed 118 defect structures with PBEsol, and then, with r²SCAN, each defect's best at each charge that it held. A relaxation stops, often at its first step in the second functional, once it is predicted to gain under 4 meV more in the first or 8 meV in the second, and that gain is counted. One that runs out of steps may have up to 50 meV left. The size correction (after Kumagai and Oba) uses a static permittivity of 5.9 to 11.6 by axis.", "A limit is the Fermi level at which the first of these native defects costs nothing, and says nothing of whether a dopant dissolves or is shallow.", "The remaining notes are on the crystal's structure and ground state.", "In a wide-gap oxide of Ti, V, Nb, Ta, Mo or W, the gap in r²SCAN is typically 0 to 15% below the measured edge of absorption, by our tests."], "caution": "The crystal's structure or ground state is in some doubt; see the notes after the results.", "structure": {"cell": {"a": 5.06, "b": 7.049, "c": 8.33, "alpha": 69.66, "beta": 77.44, "gamma": 84.82}, "sites": [["Li", "2i", 0.3093, 0.2394, 0.4046], ["Li", "2i", 0.1409, 0.5024, 0.7666], ["W", "2i", 0.1873, 0.9507, 0.8354], ["W", "2i", 0.3017, 0.7466, 0.3221], ["O", "2i", 0.0497, 0.1063, 0.6323], ["O", "2i", 0.0799, 0.7118, 0.8679], ["O", "2i", 0.1801, 0.9144, 0.0749], ["O", "2i", 0.1789, 0.5217, 0.3201], ["O", "2i", 0.3553, 0.6868, 0.5362], ["O", "2i", 0.3529, 0.2522, 0.7999], ["O", "2i", 0.4607, 0.0623, 0.266]], "relaxed_in": "r²SCAN", "starting_structure": "a calculated one from the Materials Project"}, "values": {"host_band_gap_eV": 5.11, "p_type_limit_above_valence_band_eV": 2.23, "n_type_limit_below_conduction_band_eV": null, "growth_for_these_limits": "the best for each doping"}, "ground_state": {"method": "r²SCAN", "program": "our DFT code", "energy_above_hull_meV_per_atom": 0, "magnetic_order": "none"}, "notes_on_the_results": {"notes": ["Aligned by the mean electrostatic potential, HSE06's valence-band top lies 0.71 eV below r²SCAN's, and its conduction-band bottom 0.43 eV above r²SCAN's, whose gap is 3.96 eV with the supercell's settings. These values leave out spin–orbit coupling, which narrows the ground state's gap by 0.03 eV. HSE06 can make a gap this wide too narrow, and both limits too hopeful. In our tests the limits were up to 0.7 eV too hopeful in main-group oxides and nitrides, and the gaps fell shortest in salts, while those of titanates and a tantalate were about right. The chemical potentials are bounded by the crystal's competing phases, calculated in our DFT code with r²SCAN at 0 K, and by O₂ at 1000 K and 1 bar, with free energies from CODATA and the NIST-JANAF tables. Any lower form of its own formula is ignored.", "p-type limit: 2.23 eV, counted from the valence-band top into the gap. With the Fermi level there, interstitial Li (+) costs nothing. This is in the growth that favours p-type doping most, with chemical potentials, counted from the elements at 0 K, of −3.32 eV for Li, −5.95 eV for W and −1.10 eV for O, in equilibrium with O₂ gas at 1000 K and 1 bar and solid WO₃ from the Materials Project.", "In that growth, with the Fermi level at the valence-band top, the formation energies, in the order in which the donors would pin it, are −2.23 eV for interstitial Li (+), −4.90 eV for Li on O (3+), −7.27 eV for W on Li (5+), −2.74 eV for the O vacancy (2+), −7.89 eV for interstitial W (6+), −5.12 eV for W on Li (4+, spin 1/2), −5.99 eV for interstitial W (5+, spin 1/2), −1.69 eV for Li on O (2+, spin 1/2), −4.60 eV for W on O (7+, spin 1/2), −3.70 eV for W on O (6+), −2.62 eV for W on O (5+, spin 1/2), −0.56 eV for W on O (4+), 0.55 eV for the O vacancy (+, spin 1/2), 1.78 eV for O on Li (3+), 2.03 eV for W on O (3+, spin 1/2), 1.91 eV for O on Li (2+, spin 1/2), 1.92 eV for Li on O (+), 5.22 eV for W on O (2+), 3.20 eV for O on Li (+), 7.84 eV for O on W (+, spin 1/2) and 8.76 eV for W on O (+, spin 1/2). For a lower form of interstitial W (6+), a lower form of W on O (6+) and W on O (8+) there is only a rough estimate from PBEsol, by which each would pin the Fermi level later. Interstitial Li (+) has 3 O at 1.88 to 2.24 Å.", "n-type limit: not settled, since a calculation gave no energy for the W vacancy (6−), which might pin first. The structures that did settle put it at 0.77 eV or more, counted from the conduction-band bottom into the gap. With the Fermi level at that value, the Li vacancy (−) costs nothing. This is with chemical potentials, counted from the elements at 0 K, of −2.56 eV for Li, −1.65 eV for W and −2.55 eV for O, in equilibrium with solid Li₂WO₄ from the Materials Project and solid W₁₇O₄₇ from the Materials Project.", "In that growth, with the Fermi level at the conduction-band bottom, the formation energies, in the order in which the acceptors would pin it, are −0.77 eV for the Li vacancy (−), −1.25 eV for O on Li (3−), −0.58 eV for interstitial O (2−), −0.98 eV for O on Li (4−, spin 1/2), 0.14 eV for Li on W (5−), 1.26 eV for O on Li (2−, spin 1/2), 5.12 eV for W on O (3−, spin 1/2), 6.91 eV for O on W (4−), 1.76 eV for interstitial O (−, spin 1/2), 6.75 eV for O on W (3−, spin 1/2), 5.13 eV for W on O (2−), 3.65 eV for O on Li (−), 8.89 eV for O on W (2−, spin 1), 5.54 eV for Li on O (−) and 11.64 eV for O on W (−, spin 1/2). Where a defect costs more at a greater charge, by these energies it never takes that charge with the Fermi level in the gap. For Li on W (4−) there is only a rough estimate from PBEsol, by which it would pin the Fermi level later. Around the Li vacancy (−), its 4 nearest O (at first 1.97 to 2.03 Å away) move about 0.1 Å outwards.", "O on W (2+) is left out, since it doesn't hold that charge here, and takes electrons from the valence band or from distant atoms. O on W (6−), O on W (5−), Li on O (3−), Li on O (2−), W on O (4−) and W on O (−) are left out, since each doesn't hold that charge here, and gives electrons to the conduction band or to distant atoms. Whether a defect holds a charge was tested only in PBEsol or r²SCAN, so a state that is left out might be held with the Fermi level between r²SCAN's band edge and HSE06's. One of the runs for O on W (4−) gave no usable energy, so a cheaper form may have been missed. A hole or an electron in a wide orbital that is made of a band's own states is taken to move with that band's edge from r²SCAN to HSE06. The formation energies above include that change, which is 0.87 eV for Li on O (−) and 0.43 eV for W on O (3−, spin 1/2).", "The remaining notes are on the crystal's structure and ground state.", "The crystal's relaxation moved far from the starting structure."]}, "run_times": {"this_property": ["Our DFT code, r²SCAN single point (22 atoms, 45 k-points): 18 s on 4 vCPUs (AMD EPYC).", "Our DFT code, HSE06 single point with band energies (22 atoms, 24 k-points, bands at 4 k-points): 87 s on 16 vCPUs (AMD EPYC).", "Our DFT code, r²SCAN single point with band energies (22 atoms, 72 k-points, bands at 4 k-points): 10 s on 16 vCPUs (AMD EPYC).", "Our DFT code, r²SCAN DFPT Γ-point phonons, permittivity and Born charges with their ground state (22 atoms, 45 k-points, further k-points of its own for the field's response): 45 s on 16 vCPUs (AMD EPYC).", "pydefect, finite-size charge corrections, 154 runs: 2 to 4 s each on 4 vCPUs, summing to 6.5 min.", "Its runs, timed or not, include those on the perfect crystal, and any on an element, but not those behind its hull of competing phases."]}}